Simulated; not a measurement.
{"formula": "NaCuPO4", "space_group": "P2_1/c", "property": "magnetic ordering temperature, exchange couplings and magnons", "method": {"name": "r²SCAN+U (U = 3 eV on Cu) fit to collinear orders' energies, with a classical Monte Carlo", "program": "The DFT code and UppASD 6.0.2", "known_error": "Our tests had too few crystals with such spins to give its error."}, "notes": ["These values belong to the calculated collinear order, which may well not be the real one, and another order would have others.", "The couplings are from the energies of collinear orders, with the relaxed crystal held. 20 runs were made, in cells of up to 56 atoms. The k-meshes have 16 to 36 points.", "Without a U, this fit gave KCuF₃ five times its measured temperature, so with spins on Cu its temperatures may be far too high.", "The model leaves out anisotropy, which can hold a collinear order against a small gain.", "The Curie–Weiss temperature is much rougher than an ordering temperature, and can have the wrong sign where couplings compete.", "A coupling's neighbours are the number of such pairs that an atom of its first site has, on average.", "With the same couplings, quantum spins S would have mean-field and Curie–Weiss temperatures (S + 1)/S times as large as these classical ones.", "With a U the couplings and magnons may still be too strong. Classical spins order too low, which can hide that in the temperature.", "An element's sites are numbered as they come in the structure.", "The remaining notes are on the crystal's structure and ground state.", "In our tests on ten oxides and oxychlorides of divalent Cu, the gap in r²SCAN with a U missed measured ones by 0.4 eV on average, and was from 1.0 too narrow to 0.4 too wide.", "r²SCAN+U can choose the wrong magnetic order, or give one to a crystal that really has none."], "caution": "Some of these results are doubtful; see the notes after them.", "structure": {"cell": {"a": 5.009, "b": 8.866, "c": 8.001, "beta": 120.66}, "sites": [["Na", "4e", 0.1561, 0.1432, 0.6983], ["Cu", "2a", 0, 0, 0], ["Cu", "2d", 0.5, 0, 0.5], ["P", "4e", 0.3453, 0.6766, 0.2994], ["O", "4e", 0.0711, 0.6241, 0.3204], ["O", "4e", 0.2891, 0.6071, 0.1071], ["O", "4e", 0.34, 0.648, 0.7824], ["O", "4e", 0.3344, 0.1343, 0.0305]], "relaxed_in": "r²SCAN+U (U = 3 eV on Cu)", "starting_structure": "a measured one from the Crystallography Open Database"}, "values": {"neel_temperature_K": null, "mean_field_temperature_K": null, "curie_weiss_temperature_K": -25, "model_keeps_the_order": false, "magnon_bandwidth_meV": null, "mean_spins_with_what_they_induce_μB": {"Cu1": 1.0, "Cu2": 1.0}, "chief_couplings": [{"pair": "Cu1–Cu2", "distance_Å": 3.47, "neighbours": 2, "spins": "opposed", "J_meV": 0.13}, {"pair": "Cu1–Cu2", "distance_Å": 5.09, "neighbours": 2, "spins": "parallel", "J_meV": -0.42}, {"pair": "Cu1–Cu2", "distance_Å": 5.09, "neighbours": 2, "spins": "parallel", "J_meV": 0.14}, {"pair": "Cu1–Cu2", "distance_Å": 5.7, "neighbours": 2, "spins": "opposed", "J_meV": -2.2}, {"pair": "Cu1–Cu1", "distance_Å": 5.01, "neighbours": 2, "spins": "parallel", "J_meV": 0.19}, {"pair": "Cu1–Cu1", "distance_Å": 6.35, "neighbours": 4, "spins": "opposed", "J_meV": 0.17}, {"pair": "Cu1–Cu1", "distance_Å": 6.95, "neighbours": 2, "spins": "parallel", "J_meV": -0.03}, {"pair": "Cu2–Cu2", "distance_Å": 5.01, "neighbours": 2, "spins": "parallel", "J_meV": -0.07}, {"pair": "Cu2–Cu2", "distance_Å": 5.97, "neighbours": 4, "spins": "opposed", "J_meV": -1.12}, {"pair": "Cu2–Cu2", "distance_Å": 6.95, "neighbours": 2, "spins": "parallel", "J_meV": 0.06}]}, "ground_state": {"method": "r²SCAN+U", "program": "dft", "energy_above_hull_meV_per_atom": 0, "magnetic_order": "antiferromagnetic"}, "notes_on_the_results": {"notes": ["They are fitted to E = −Σ J e·e over pairs of unit vectors, so a positive J favours parallel spins. There are 12 couplings, out to 6.9 Å, which take in those of longer bonds. Of the couplings, 2 are too small to tell from none, and taken as none. The fit has no separate term for one bond within that reach, at 6.47 Å, so its coupling is either missing or taken in by others. The fit misses the energies by 0.01 meV per spin, where those energies span 6.1 meV per spin.", "All of one atom's couplings add up to: Cu1 +3.23, Cu2 +8.05 meV. In such a sum each counts as positive where it favours this order. In the model, parallel spins lie 6.0 meV per spin above this order, with the structure held.", "Cooled in UppASD, the model ends in a spiral or canted state, 0.11 meV per spin below this order. That gain is 3.8% of the cooled state's energy. In that state the Cu2–Cu2 pairs at 5.97 Å that are opposed in this order have a mean cosine of −0.72, and the Cu1–Cu1 pairs at 6.35 Å that are opposed in this order have a mean cosine of +0.84.", "In a classical Monte Carlo (UppASD) the cooled state orders at 11 K, against 25 K in mean field. Since that state isn't the collinear order that was calculated, neither of its temperatures is given as a value."]}, "run_times": {"this_property": ["r²SCAN+U single point, 20 runs (spin-polarised): from 12 s (28 atoms, 36 k-points) to 43 s (56 atoms, 16 k-points) on 16 vCPUs, summing to 7.1 min.", "UppASD, classical Heisenberg Monte Carlo temperature scan with the model's ground state (4 spins and 32 couplings per cell, supercells of some thousands of spins): 45 s on 16 vCPUs (AMD EPYC).", "Together these used 2.1 vCPU-hours."]}}